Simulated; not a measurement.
{"formula": "Mg5AgGa6", "space_group": "Immm", "property": "orbital make-up of the electronic states", "method": {"name": "r²SCAN, with Löwdin's projections of the states", "program": "our DFT code", "known_error": "In our tests on 61 crystals, our DFT code and VASP agreed within 0.05 eV on a centre and 1 point on a share nine times in ten, but another choice of orbitals often changes a share by 10 to 60% of itself, and typically moves a centre by 0.1 eV, or by 0.3 for an early metal's d and 0.7 for a metal's p."}, "notes": ["Our DFT code projects the states on free atoms' orbitals, made orthogonal by Löwdin's method, and our own script averages over energy, so counts and shares are approximate.", "A shell's centre is the mean energy of the middle 80% of its filled states, over all its element's atoms, and its marks are the means around their 10% and 90% points. Its count includes its share of the bonds, so a formally empty shell has one too.", "Energies are from the Fermi level, and states are counted down to −12 eV, or −17 for Ga 4s and Ga 4p. A shell may have gaps between its marks, so its centre is a mean and needn't be a level. Weight in a distant band can pull a mark far out, and the centre too.", "Densities of states are of both spins, and are converged to about 5%, except beside narrow peaks and in dips. Those at the Fermi level are averaged over about 0.1 eV, so beside a steep edge they take in its tail.", "The rest of the states lies in shells that aren't named, such as most elements' outer s, or in no orbital, as between the atoms. Most metals' empty p shells aren't projected on, so their neighbours' counts and shares take in part of that weight."], "values": {"filled_shells": {"Ag 4d": {"electrons_per_atom": 9.8, "centre_eV": -5.44, "lower_mark_eV": -6.2, "upper_mark_eV": -4.3}, "Ga 4s": {"electrons_per_atom": 1.4, "centre_eV": -6.04, "lower_mark_eV": -9.3, "upper_mark_eV": -1.6}, "Ga 4p": {"electrons_per_atom": 2.7, "centre_eV": -3.25, "lower_mark_eV": -7.5, "upper_mark_eV": -0.6}}, "states_at_the_fermi_level_per_eV_per_atom": 0.32, "mean_states_per_eV_per_atom_in_ranges_from_the_fermi_level": {"−1.5 to 0 eV": 0.33, "−0.3 to 0 eV": 0.32, "0 to 0.3 eV": 0.32, "0 to 1.5 eV": 0.33}, "shares_at_the_fermi_level_percent": {"Ga 4p": 63, "Ga 4s": 14, "Ag 4d": 2, "the rest": 21}, "states_at_the_fermi_level_per_eV_per_atom_of_its_element": {"Ag 4d": 0.065, "Ga 4s": 0.091, "Ga 4p": 0.4}}, "structure": {"cell": {"a": 4.204, "b": 8.22, "c": 12.577}, "sites": [["Mg", "2a", 0, 0, 0], ["Mg", "4i", 0, 0, 0.3443], ["Mg", "4j", 0.5, 0, 0.1702], ["Ag", "2d", 0.5, 0, 0.5], ["Ga", "4h", 0, 0.2572, 0.5], ["Ga", "8l", 0, 0.2474, 0.1665]], "relaxed_in": "r²SCAN", "starting_structure": "a calculated one from the Alexandria database"}, "ground_state": {"method": "r²SCAN", "program": "our DFT code", "energy_above_hull_meV_per_atom": 67, "magnetic_order": "none"}, "notes_on_the_results": {"notes": ["Within 1.5 eV of the Fermi level the density of states, per eV and atom and averaged over about 0.1 eV, is highest (0.36) at +1.45 eV. Within 1.5 eV of the Fermi level it is lowest (0.31) at −0.05 eV."]}, "run_times": {"this_property": ["Our DFT code, r²SCAN single point with density of states (12 atoms, 10×10×10 k-mesh, 18×18×18 k-mesh for the density of states): 2.2 min on 16 vCPUs (Intel Xeon)."]}}